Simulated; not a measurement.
{"formula": "Be4B", "space_group": "P4/nmm", "property": "relaxed structure and ground state", "method": {"name": "LDA", "program": "dft", "in_general": "The crystal is relaxed with density functional theory in a plane-wave PAW code, using LDA, the local density approximation, with spin. DFT starts from a learned potential's guess (PET-MAD or PET-OMat) where that lies near the starting structure, and from the starting structure too where the guess goes far. A few collinear magnetic orders are tried wherever a moment survives, and the relaxation keeps the starting symmetry unless such an order lowers it. All this is at 0 K, for perfectly ordered crystals, without zero-point energy, spin–orbit coupling, a Hubbard U or long-range dispersion forces.", "caveats": ["Its PAW files were made for PBE, and in tests two programs' LDA formation energies typically differed by 0.01 eV per atom, and by 0.02 in oxides."]}, "structure": {"origin_choice": 2, "cell": {"a": 3.302, "c": 6.893}, "sites": [["Be", "2a", 0.75, 0.25, 0], ["Be", "2c", 0.25, 0.25, 0.4804], ["Be", "4f", 0.75, 0.25, 0.3054], ["B", "2c", 0.25, 0.25, 0.17]], "relaxed_in": "LDA", "starting_structure": "a measured one from the Crystallography Open Database", "before_relaxation": {"space_group": "P4/nmm", "origin_choice": 2, "cell": {"a": 3.369, "c": 7.05}, "sites": [["Be", "2a", 0.75, 0.25, 0], ["Be", "2c", 0.25, 0.25, 0.481], ["Be", "4f", 0.75, 0.25, 0.304], ["B", "2c", 0.25, 0.25, 0.169]]}}, "values": {"volume_Å3_per_atom": 7.52, "density_g_per_cm3": 2.07, "formation_energy_eV_per_atom": -0.021, "band_gap_eV": 0.0, "magnetic_order": "none"}, "measured": ["Measured at an unlisted temperature: a = 3.369 Å and c = 7.050 Å (Becher and Schäfer, Zeitschrift für anorganische und allgemeine Chemie, 1962; COD 1511458). The relaxed volume is 6.1% smaller. In the measured cell, the relaxed fractional coordinates put every atom within 0.01 Å of its measured place."], "notes_on_the_results": {"notes": ["Relaxed Be₄B: space group P4/nmm, 10 atoms in the primitive cell, 7.52 Å³ per atom, 2.07 g/cm³", "Neighbours: Be1 has 4 B at 2.02 Å and 6 Be (2 at 2.10 and 4 at 2.34 Å) [BeB₄ tetrahedron]. Be2 has 12 Be (4 at 2.05, 4 at 2.22 and 4 at 2.35 Å) and 1 B at 2.14 Å. Be3 has 2 B at 1.90 Å and 9 Be at 2.05 to 2.34 Å. B has 9 Be (4 at 1.90, 4 at 2.02 and 1 at 2.14 Å).", "Formation energy: −0.021 eV per atom, from hcp Be (space group P6_3/mmc) and α-rhombohedral B (space group R-3m).", "Magnetism: no moments survive from a start with parallel spins.", "Band gap (LDA): none, so it is a metal. The density of states at the Fermi level, averaged over about 0.1 eV, is 0.09 per eV per atom."]}, "run_times": {"this_calculation": ["LDA single point, 4 runs (10 atoms): from 4 s (432 k-points, light settings) to 7 s (1,152 k-points) on 4 vCPUs (Intel Xeon), summing to 24 s.", "LDA relaxation (10 atoms, 486 k-points, 6 steps): 9 s on 4 vCPUs (Intel Xeon).", "LDA relaxation (10 atoms, 1,152 k-points, 7 steps): 4 s on 16 vCPUs (AMD EPYC).", "LDA single point with band energies (10 atoms, 576 k-points, bands at 270 k-points): 9 s on 4 vCPUs (Intel Xeon).", "Together these used 3.9 vCPU-minutes."]}}